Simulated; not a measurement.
{"formula": "La2Co3IrAs4", "space_group": "P-4m2", "property": "magnetic ground state among collinear orders", "method": {"name": "r²SCAN", "program": "dft", "known_error": "On metals of V to Ni other than oxides and halides in our tests, it told rightly whether a magnet has a net moment or is an antiferromagnet in 82 of 96, made strong magnets' net moments 14% too large on average, and gave moments to 13 of 22 that have no magnetic order. Its competing phases and elements may have used one too. Put on one zero, their energies agreed within 0.13 meV per atom in nine of ten, but about one magnetic run in fifty ended in another state."}, "notes": ["The moments are spins alone, and a site's is that within a sphere whose radius is about 0.4 of its atom's shortest bond.", "A label such as Co1 counts that element's sites, in the structure's order.", "The values with spin–orbit coupling rest on a further run, with no atom moved and the spins started along c. All the others leave it out.", "r²SCAN puts the magnetic metals Cr, Fe and Co too low in energy beside many of their compounds, so one that has been made can seem unstable, most of all where that element is among its competing phases.", "Plain r²SCAN's moments in the antiferromagnetic metals that we tested were about right where the measured ones are large, but 1 to 2 μB too high where those are about 2 μB or less. Plain r²SCAN also gives moments, small or large, to many metals that have no magnetic order."], "caution": "Some of these results are doubtful; see the notes after them.", "structure": {"cell": {"a": 4.243, "c": 9.527}, "sites": [["La", "2g", 0, 0.5, 0.2571], ["Co", "1a", 0, 0, 0], ["Co", "2g", 0, 0.5, 0.6086], ["Ir", "1b", 0.5, 0.5, 0], ["As", "1c", 0.5, 0.5, 0.5], ["As", "1d", 0, 0, 0.5], ["As", "2g", 0, 0.5, 0.861]], "relaxed_in": "r²SCAN", "starting_structure": "a calculated one from the Alexandria database"}, "values": {"magnetic_order": "antiferromagnetic", "kind_of_order_is_decided_in_this_method": true, "net_moment_μB_per_formula_unit": 0.0, "site_moments_μB": {"Co1": [1.41, -1.41]}, "with_spin_orbit": {"sizes_of_spin_moments_μB": {"Co": {"from": 0.0, "to": 1.39}}}, "without_it_on_the_same_k_points": {"sizes_of_spin_moments_μB": {"Co": {"from": 0.0, "to": 1.4}}}, "list_of_orders": [{"order": "spins opposed in all of the Co1–Co1 pairs at 4.24 Å and half at 9.53 Å", "energy_meV_per_magnetic_atom": -37}, {"order": "the ground state's order (spins opposed in all of the Co1–Co1 pairs at 4.24 Å and all at 9.53 Å)", "energy_meV_per_magnetic_atom": -35}, {"order": "spins opposed in all of the Co1–Co1 pairs at 4.24 Å and none at 9.53 Å", "energy_meV_per_magnetic_atom": -33}, {"order": "spins opposed in none of the Co1–Co1 pairs at 4.24 Å and all at 9.53 Å", "energy_meV_per_magnetic_atom": -0.2}, {"order": "parallel spins", "energy_meV_per_magnetic_atom": 0}]}, "ground_state": {"method": "r²SCAN", "program": "dft", "energy_above_hull_meV_per_atom": 118}, "notes_on_the_results": {"notes": ["By their coarse meshes of k-points, the list's energies can be several meV off.", "Spins are opposed in all of the Co1–Co1 pairs at 4.24 Å and in none at 6.00 Å. The spins form alternating (111) layers, 2.9 Å apart.", "This is the lowest state found from eight collinear starts. The list's distances and energies, per magnetic atom, are from rougher runs with fewer k-points, on the structure relaxed from parallel spins. With the two compared states relaxed and with the full k-points, this state lies 39 meV per magnetic atom below parallel spins. The order that is lowest in the list ends 1.0 meV per magnetic atom above this one. The list leaves out further states, from +22 up. The atoms that count as magnetic here are 1/3 of the Co."]}}